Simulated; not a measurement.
{"what": "Modifying a surface, as before an etch: added HBr, on bare β-Si₃N₄(10-10)", "coverage": "4 HBr molecules in the cell, which is 3.0 per nm², or 2/3 for each (1×1) cell of the unreconstructed face", "series": "The coverage changes, through 1, 2, 3, 4, 6 and 9 in the cell.", "method": "Plane-wave PAW DFT in our DFT code, with a smooth cutoff centred on 570 eV, a Γ-centred 2×2 mesh, a dipole correction, and Gaussian smearing of 0.02 eV, extrapolated to zero. Slabs and gases were relaxed in r²SCAN+rVV10. RPBE, rev-vdW-DF2 and HSE06 are single points on the r²SCAN+rVV10 structures and lattice, and of those only rev-vdW-DF2 has dispersion. The cell keeps the untreated lattice, so a modified layer can be strained. Energies have no zero-point, thermal or spin–orbit terms, and none is a barrier. Each slab's energy had a search for lower electronic states, spin-polarised ones included (a lighter one in HSE06). Each gas is the lowest of a few shapes, in each functional's own lowest spin, which needn't be the measured ground state.", "starting_surface": "H₁₂N₄₈Si₃₆, over 132.4 Å². The slab was cut from the bulk crystal, with six planes of Si. Its lowest layers are held at the bulk's places, and their cut bonds are capped with H. Its top was annealed with the learned potential PET-MAD-S 1.6, and r²SCAN+rVV10 then chose among several forms. This is the cleaved face, on which half of the threefold Si atoms have sunk towards a fourth N. It has states in the gap.", "search": "Basin hopping with short anneals, on the learned potentials PET-MAD-XS and PET-MAD-S (1.6), which have no spin, tried 7,033 structures, with the added atoms on the surface, in its bonds and beneath it. From the lowest, 200 more were tried on another learned potential. The lowest structures at a lower coverage (repeated at other sites) and with other added elements were also tried here, first on a learned potential. The surface's own atoms could move, but none was added or lost. A structure didn't count if a molecule had come off (but for a hydride that hydrogen bonds hold), if two like added atoms had bonded, if one lay among the held atoms, or if it stood over 6 Å above the starting top. DFT calculated 20 of them and relaxed 12, with PET-MAD-S choosing the optimiser's steps. The lowest in this cell needn't be the real surface's form, nor one that it can reach.", "known_errors": "This surface's values haven't been checked against measurements. On elemental metals, r²SCAN+rVV10 overbound 14 measured adatoms by a mean 12% of their bonds (0.41 eV), and RPBE erred by 5%. Against nine measured enthalpies of reactions among main-group gases, the bare electronic energies were off by a mean 2% (0.16 eV) in r²SCAN+rVV10, 8% in RPBE, 5% in rev-vdW-DF2 and 2% in HSE06. Against four of tungsten's fluorides, which also lack spin–orbit coupling, r²SCAN+rVV10 overbound by a mean 7% (0.9 eV). Removal energies haven't been checked against measurements, and aren't etch rates. They can jump by several eV between coverages, with how well the hole heals. Of about 1,600 whose remaining atoms another calculation also reached, a fifth were over 10% lower with the rest in its lowest known form. RPBE's removal energies can be far below the others'. In one test each on Si, TiN and HfO₂, relaxing the slabs in RPBE at its own volume raised them by 1, 5 and 19% (up to 0.65 eV), which closed under a fifth of that difference. A second search, twice as hard and from another seed, ended over 0.05 eV a cell above or below the first in 3 of 78 plain overlayers, and in 33 of 76 rebuilt layers. Those 33 differed by a median 3% of the mean reaction energy (0.04 eV), and four by over 10%. On the same structures and one k-point, VASP differed from our DFT code by a mean 0.7% in both 173 reaction energies (0.01 eV) and 100 removal energies (0.03 eV). Lower structures can still have been missed. A rebuilt layer's shift of levels depends on the structure that its search ended in, which all the methods share. In 76 such layers a second search moved it by a mean 22% (0.24 eV) in r²SCAN+rVV10, and by up to 2 eV, with a change of sign. It moved 78 plain overlayers' shifts by a mean 4%, and seven of those by 0.05 to 0.5 eV.", "lowest_structure_in_r²SCAN+rVV10": "Back bonds broken in the cell: 3. Added atoms that lie beneath a neighbour, other than H on N, O or a halogen: 0. Still whole: 0 of the 4 HBr.", "reaction_energies_eV (negative is downhill)": [{"reaction": "HBr(g) → HBr(surface, split or whole)", "mean_from_the_starting_surface": {"r²SCAN+rVV10": -4.22, "RPBE": -3.55, "rev-vdW-DF2": -3.95, "HSE06": -4.04}, "methods_on_its_sign": "they agree", "mean_from_3_to_4_in_the_cell": {"r²SCAN+rVV10": -3.8, "RPBE": -3.05, "rev-vdW-DF2": -3.55, "HSE06": -3.56}}], "taking_off_an_atom": {"about": "The energy to take one atom of the surface into the gas, alone or with ligands from within 5 Å. PET-MAD-S ranked up to 12 unlike atoms that have enough within that reach, mostly with only their own and the nearest others, and DFT relaxed what the easiest of those left behind. That had no further search, so each value is an upper bound on its reaction's energy in this cell. A lone atom was taken from a modified site. Bonds and moves are net changes, since a like atom can drop into the hole. Only these products were tried.", "from_this_surface": [{"leaves_as": "NH₃(g)", "its_unpaired_electrons_in_r²SCAN+rVV10": 0, "energy_eV": {"r²SCAN+rVV10": 9.81, "RPBE": 7.84, "rev-vdW-DF2": 8.95, "HSE06": 9.88}, "methods_on_the_sign": "they agree", "bonds_cut": {"Si–N": 3, "N–H": 3}, "net_bonds_gained_by_the_rest": {"Si–N": 1}, "its_ligands": "It had none of its 3 ligands, and took 3 from other atoms.", "atoms_tried": 1, "largest_move_of_the_rest_Å": 0.9}]}, "the_modified_layer": {"about": "All in r²SCAN+rVV10, as means over each group. For the surface's own atoms, two numbers are the values before and after the modification. Bonds are judged by distance. A back bond joins two of the starting surface's atoms, other than H and terminal groups, and counts as broken once it's 25% longer or another atom has gone into it. ICOHP (more negative for a stronger covalent bond, and not a bond energy) and the bond order ICOBI come from our DFT code's own, still provisional projection, and compare only between bonds of the same elements. Bader's charges are left out where their basins are in doubt. Löwdin's depend on the projection, and show only trends.", "added_atoms": [{"atoms": "4 Br, bonded to 1 Si", "height_over_those_Å": 2.19, "Bader_charge_e": -0.73, "Löwdin_charge_e": -0.2, "Br–Si": {"length_Å": 2.222, "ICOHP_eV": -6.77, "ICOBI": 0.88}}, {"atoms": "4 H, bonded to 1 N", "height_over_those_Å": 0.82, "Bader_charge_e": 0.44, "Löwdin_charge_e": 0.35, "H–N": {"length_Å": 1.016, "ICOHP_eV": -8.59, "ICOBI": 0.83}}], "lowest_and_highest_added_atom_over_the_starting_top_Å": [0.64, 2.62], "mean_distance_to_the_nearest_like_added_atom_Å": {"H": 3.89, "Br": 3.64}, "the_surface's_atoms": [{"atoms": "4 N, bonded to 1 H of the added atoms", "rise_Å": -0.06, "Bader_charge_e": [-2.28, -2.03], "change_of_Löwdin_charge_e": 0.03, "back_bonds_an_atom": {"before": 2.0, "kept": 2.0}, "kept_back_bonds": {"to": "Si", "length_Å": [1.614, 1.699], "ICOHP_eV": [-10.63, -8.54], "ICOBI": [1.145, 0.828]}}, {"atoms": "4 Si, bonded to 1 Br of the added atoms", "rise_Å": 0.74, "Bader_charge_e": [3.12, 3.12], "change_of_Löwdin_charge_e": -0.15, "back_bonds_an_atom": {"before": 3.5, "kept": 3.0, "broken": 0.5}, "kept_back_bonds": {"to": "N", "length_Å": [1.666, 1.724], "ICOHP_eV": [-9.26, -8.06], "ICOBI": [0.964, 0.805]}}], "broken_back_bonds_in_the_cell": 3}, "levels_eV": {"about": "The edges are the highest filled and lowest empty levels on the mesh, from the vacuum over the top face. The whole slab's are often states of its untreated back, so the upper half's take only levels with a third or more of their weight above about the starting slab's middle, and can jump by 1 eV or more as a level crosses that share. They are a thin slab's, which may be surface states, and aren't the bulk's ionisation energy or electron affinity.", "edges": {"r²SCAN+rVV10": {"before": {"whole_slab": [-5.14, -3.24], "upper_half": [-5.14, -3.24]}, "after": {"whole_slab": [-5.8, -2.36], "upper_half": [-5.8, -2.36]}}, "HSE06": {"before": {"whole_slab": [-5.7, -2.94], "upper_half": [-5.7, -2.94]}, "after": {"whole_slab": [-6.42, -2.1], "upper_half": [-6.42, -2.1]}}}, "rise_of_the_vacuum_level_over_the_held_atoms'_potential": {"r²SCAN+rVV10": -0.49, "RPBE": -0.43, "rev-vdW-DF2": -0.51, "HSE06": -0.5}}, "other_structures": {"others_that_r²SCAN+rVV10_relaxed_to_within_0.01_to_0.2_eV_a_cell": 3}, "structure": {"about": "Relaxed in r²SCAN+rVV10, in Cartesian Å, and without its 36 deepest atoms.", "cell": [[11.558, 0.0, 0.0], [-1.572, 11.451, 0.0], [0.0, 0.0, 26.0]], "added": ["Br 5.31 5.51 11.00", "Br -1.26 11.23 11.00", "Br 1.46 8.82 11.00", "Br 8.03 3.10 11.00", "H 8.92 7.19 9.27", "H 3.93 1.46 9.27", "H 5.29 10.37 9.02", "H 0.30 4.64 9.02"], "others": ["Si 1.31 9.19 8.81", "Si 7.88 3.46 8.81", "Si 5.65 5.39 8.80", "Si -0.92 11.11 8.80", "N 0.74 10.77 8.41", "N 7.31 5.04 8.41", "N 6.91 9.05 8.38", "N 1.92 3.33 8.38", "N -0.22 5.22 8.35", "N 4.77 10.94 8.35", "N 4.16 1.41 8.29", "N 9.16 7.13 8.29", "N 2.92 8.86 8.25", "N 9.49 3.14 8.25", "N 5.12 6.92 8.22", "N 0.12 1.20 8.22", "Si 3.52 7.31 8.20", "Si 10.08 1.59 8.20", "N 4.63 4.19 8.14", "N 9.62 9.92 8.14", "N 8.98 0.36 8.13", "N 2.42 6.09 8.13", "N 6.82 2.30 8.12", "N 0.26 8.03 8.12", "Si 7.93 10.14 7.72", "Si 2.93 4.42 7.72", "Si 7.33 0.70 7.68", "Si 0.76 6.43 7.68", "Si 5.17 2.63 7.67", "Si 10.16 8.35 7.67", "Si 6.14 8.08 7.33", "Si 1.14 2.35 7.33", "Si 3.23 0.37 7.32", "Si 8.22 6.10 7.32", "Si 3.89 9.97 7.28", "Si 10.45 4.24 7.28", "N 2.74 10.86 6.36", "N 9.30 5.13 6.36", "N 4.89 8.89 6.36", "N -0.10 3.17 6.36", "N 2.12 1.27 6.35", "N 7.11 7.00 6.35", "N 7.25 0.60 5.95", "N 0.68 6.32 5.95", "N 7.88 10.15 5.95", "N 2.89 4.43 5.95", "N 5.07 2.50 5.94", "N 10.06 8.22 5.94", "Si 6.14 1.52 5.00", "Si 6.75 11.06 5.00", "Si 3.95 3.42 5.00", "Si 8.94 9.15 5.00", "Si -0.43 7.24 5.00", "Si 1.76 5.33 5.00", "Si 2.61 10.73 4.63", "Si 4.80 8.82 4.63", "Si 2.00 1.19 4.63", "Si 6.99 6.91 4.63", "Si 9.18 5.00 4.63", "Si -0.19 3.10 4.63"]}, "run_times": ["r²SCAN+rVV10 relaxation of the starting surface in our DFT code, with other functionals' single points (96 atoms): 328 s on 16 vCPUs (AMD EPYC).", "r²SCAN+rVV10 relaxations of a gas in our DFT code, with other functionals' single points, 2 runs (2 to 4 atoms): 56 to 320 s each on 8 vCPUs (AMD EPYC).", "relaxations with the treatment undone, on the learned potential PET-MAD-S (1.6): 33 s on 16 vCPUs (AMD EPYC 9755).", "HSE06 single points in our DFT code, from r²SCAN+rVV10's states (96 atoms): 635 s on 32 vCPUs (Intel Xeon).", "basin hopping on the learned potentials PET-MAD-XS and PET-MAD-S (1.6), 2 runs (104 atoms): 1,774 to 2,040 s each on 16 vCPUs (AMD EPYC, Intel Xeon).", "random changes to structures, with no calculation: 7 s on 4 vCPUs (Intel Xeon).", "relaxations with a learned potential, and not DFT, 2 runs (104 atoms): 3 to 8 s each on one shared H100.", "r²SCAN+rVV10 relaxations of a coverage's candidates in our DFT code, with other functionals' single points (104 atoms): 2,867 s on 16 vCPUs (Intel Xeon).", "r²SCAN+rVV10 relaxations of the surfaces that products leave behind, in our DFT code, with other functionals' single points (100 atoms): 1,200 s on 16 vCPUs (AMD EPYC).", "HSE06 single points in our DFT code, from r²SCAN+rVV10's states (104 atoms): 49 s on one H100."]}